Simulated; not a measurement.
{"material": "amorphous SiO₂/largely crystalline HfO₂ with an oxide layer of 75% Ba and 25% Ta", "family": "dipole layers between amorphous silica and largely crystalline hafnia", "design": {"dopant": "Ta", "codopant": "Ba", "share": 75}, "added_cations_1e14_per_cm2": {"Ba": 5.44, "Ta": 1.81}, "method": "Learned potentials made this structure. NEP89 quenched the two films, and PET-MAD relaxed them, and then, with every mass set to 25 u, melted the middle of the stack at 5000 K, held it at 3200 K for 4.5 ps, cooled it to 1400 K in 9 ps and then to 100 K, and relaxed it. r²SCAN at 500 eV (PAW, Γ point, dipole correction) then relaxed it for up to 12 steps, towards 0.12 eV/Å. Atoms tagged 0 stayed where the potentials put them, and those tagged 2 moved as one body. The undoped stacks' and crystalline oxides' values were calculated beforehand in the DFT code, with the same PAW files. A threshold shift is the vacuum step of a blank, which is the same stack with a layer of HfO₂, less this stack's.", "check_against_measurements": "This method missed its check: for six elements, differences between mean shifts were 0.32 V off, where 0.25 was allowed and predicting no change gives 0.44. That supports a large change's direction, and not its size. The other quantities are unchecked. No measured shift was compared for Ba.", "limits": "There is no silicon channel, gate metal or fixed charge, and the layer was put at the interface by hand. The potentials have no explicit long-range electrostatics. PET-MAD's energies favour large dipoles more than r²SCAN's do, so it probably exaggerates differences between layers. The slab's free faces can set its gap. The melt's height is fixed by an assumed volume for each oxide, which the added thickness mostly repeats.", "note": "This is one small glass. Its step scatters from glass to glass by 0.6 to 1.2 V, depending on the layer, so only the mean of many is a prediction. A state's shares are as the DFT code divides it among the atoms, and another division would give other shares.", "zero_of_the_shifts": "The blank only adds HfO₂ to HfO₂, which should shift nothing, yet its vacuum step lies 0.26 ± 0.05 V from that of the stack with no layer, for an unknown cause. So the zero of these shifts is unsure by about that much, and those from the blank were mostly more negative than the measured ones.", "threshold_shift_of_all_cells_V": {"mean": -1.09, "standard_error": 0.079, "cells": 127, "mean_from_the_stack_with_no_layer": -0.825}, "r2SCAN": {"vacuum_step_hafnia_less_silica_eV": 0.535, "slab_gap_eV": 3.561, "highest_filled_state_shares": {"O": 0.95, "Si": 0.0, "Hf": 0.05, "Ba": 0.0, "Ta": 0.0}, "lowest_empty_state_shares": {"O": 0.66, "Si": 0.29, "Hf": 0.01, "Ba": 0.04, "Ta": 0.0}, "threshold_shift_V": -2.237, "largest_force_left_eV_per_angstrom": 0.511, "dopants": {"Ba": {"effective_coordination_number": 5.23, "oxygen_bond_angstrom": 2.661, "share_of_its_oxygens_on_Si": 0.62, "share_of_its_oxygens_on_Hf": 0.38}, "Ta": {"effective_coordination_number": 5.17, "oxygen_bond_angstrom": 1.954, "share_of_its_oxygens_on_Si": 0.1, "share_of_its_oxygens_on_Hf": 0.7}}, "Si_O_Si_bridges": 43, "oxygens_on_one_Si": 10, "O_O_bonds": 0}, "structure_from_the_learned_potentials": {"cell_angstrom": [10.5, 10.5, 30.0], "elements": "O O O O O Si Si Si Si O Si Si O O O O O O O O Si Si O O Si Si O O O O Si O O Si Si O O Si O O Si Si Si Si O Si O O O O O O Si Si O O O Si O O O O O Si O O O O O Si O O Hf O Hf Hf Hf Hf O O O O O O O O O O O Hf O O O O O O O O O O O O O O Hf Hf Hf O O O O O Hf Hf Hf O O O O O Hf Hf Hf Hf Hf Hf O Hf O Hf Hf O O O O O Hf Hf O O Hf O O O Ba O Ba Ta O Ta Ba O Ba O O Ba O O O O Ba O O", "tags": "0110100111100100111001010110001111000011111110111000011100000000001110012211112111212112212221211212122112122121212112121221222211221111212221121111111111111111111", "positions_angstrom": [[1.5, 6.109, 8.802], [0.335, 1.449, 11.881], [1.496, 9.334, 14.527], [9.453, 1.032, 5.475], [9.514, 9.1, 15.631], [4.208, 8.184, 6.48], [9.647, 2.476, 6.27], [4.056, 7.879, 11.461], [0.384, 10.056, 15.542], [3.859, 9.448, 10.814], [8.372, 3.874, 9.446], [3.072, 6.487, 8.669], [7.533, 4.379, 8.171], [8.809, 4.354, 10.938], [8.498, 3.562, 5.856], [2.8, 2.696, 7.794], [2.072, 1.622, 9.997], [10.105, 5.676, 12.861], [0.025, 1.057, 15.149], [9.347, 2.106, 7.833], [7.524, 4.675, 6.585], [10.215, 5.059, 11.431], [7.769, 8.031, 7.914], [2.889, 2.272, 12.339], [6.704, 9.218, 7.944], [10.43, 6.044, 8.794], [2.814, 8.001, 12.588], [3.265, 4.152, 5.71], [8.193, 6.123, 6.2], [9.105, 8.671, 5.674], [1.578, 2.386, 11.389], [4.42, 0.871, 14.155], [9.294, 0.604, 9.962], [6.731, 1.982, 11.427], [9.963, 10.041, 5.986], [0.976, 9.902, 5.467], [5.645, 8.907, 6.759], [2.952, 1.328, 8.659], [6.053, 0.574, 10.991], [3.82, 3.36, 14.525], [2.689, 8.208, 14.274], [5.146, 10.116, 15.044], [9.382, 0.714, 11.637], [4.21, 2.33, 13.378], [9.822, 4.552, 8.673], [2.338, 2.895, 6.237], [8.131, 1.604, 12.198], [3.46, 6.902, 10.225], [5.476, 7.589, 12.022], [3.351, 7.867, 7.833], [0.69, 3.065, 6.105], [9.98, 10.101, 7.608], [4.397, 5.188, 6.348], [5.052, 10.246, 10.059], [5.913, 9.096, 9.33], [5.596, 2.627, 12.435], [5.934, 4.643, 6.145], [2.359, 10.478, 6.082], [3.961, 5.355, 7.916], [3.424, 9.337, 5.66], [2.252, 0.192, 7.714], [2.692, 1.472, 5.487], [4.458, 0.77, 8.922], [8.807, 7.499, 6.807], [10.143, 7.243, 7.67], [4.354, 6.725, 5.733], [10.213, 6.416, 10.393], [0.95, 3.92, 11.239], [7.256, 2.744, 10.032], [9.003, 0.622, 8.39], [7.481, 0.161, 7.96], [4.102, 8.868, 14.792], [4.03, 4.978, 24.104], [5.18, 3.227, 24.529], [8.23, 8.59, 20.325], [5.674, 3.185, 19.13], [0.575, 6.593, 19.227], [0.434, 10.284, 19.068], [10.43, 3.236, 24.533], [1.656, 10.321, 20.814], [4.321, 8.493, 18.681], [1.644, 3.224, 20.908], [2.738, 3.234, 24.48], [8.241, 6.541, 15.64], [5.5, 4.978, 22.715], [6.909, 1.393, 18.767], [9.521, 6.886, 20.542], [5.499, 8.48, 22.713], [10.426, 10.236, 24.528], [5.475, 10.302, 18.814], [7.984, 10.234, 24.478], [8.026, 8.484, 22.521], [5.501, 1.481, 22.71], [6.826, 3.118, 20.865], [2.735, 10.231, 24.476], [9.439, 10.229, 20.566], [4.334, 1.635, 18.682], [2.779, 1.486, 22.52], [9.454, 8.803, 18.514], [2.777, 8.485, 22.516], [9.918, 4.888, 19.002], [5.177, 10.23, 24.525], [5.174, 6.728, 24.528], [8.697, 3.971, 16.237], [5.661, 6.984, 18.996], [1.365, 10.236, 23.003], [3.054, 1.522, 20.398], [8.028, 4.982, 22.523], [10.426, 6.733, 24.529], [1.521, 8.434, 19.094], [7.983, 6.737, 24.479], [7.353, 4.418, 18.838], [6.618, 3.23, 23.003], [8.21, 1.443, 20.383], [1.368, 3.237, 23.005], [4.184, 10.288, 20.435], [6.934, 6.712, 20.722], [8.03, 1.486, 22.522], [6.891, 10.265, 20.854], [7.987, 3.234, 24.48], [3.213, 5.032, 20.424], [4.028, 8.479, 24.101], [9.278, 8.483, 24.106], [8.412, 5.092, 20.423], [6.614, 6.73, 23.004], [9.281, 4.983, 24.107], [2.734, 6.735, 24.472], [4.033, 1.48, 24.104], [1.728, 6.622, 20.895], [0.34, 3.168, 19.396], [6.616, 10.232, 23.003], [0.249, 8.485, 22.716], [4.707, 5.026, 18.964], [9.38, 3.199, 20.772], [1.691, 1.586, 18.869], [4.215, 6.843, 20.577], [9.282, 1.485, 24.108], [3.056, 8.527, 20.383], [0.251, 1.489, 22.717], [2.779, 4.98, 22.518], [1.363, 6.734, 23.0], [5.108, 0.004, 16.657], [4.179, 3.22, 20.643], [0.249, 4.984, 22.714], [0.256, 5.009, 15.063], [6.654, 9.935, 14.606], [3.806, 5.25, 16.327], [9.14, 7.658, 16.917], [1.908, 4.952, 18.843], [7.355, 5.047, 16.983], [8.061, 1.436, 16.126], [8.096, 6.604, 18.178], [2.877, 1.419, 16.473], [6.009, 3.672, 16.916], [6.826, 8.751, 18.83], [0.968, 8.872, 10.877], [1.004, 10.118, 17.057], [2.36, 6.8, 14.916], [9.442, 9.71, 12.131], [0.227, 6.765, 17.092], [7.657, 8.036, 13.29], [5.846, 6.408, 17.026], [9.672, 1.552, 18.794]]}, "structure_after_r2SCAN": {"cell_angstrom": [10.5, 10.5, 30.0], "elements": "O O O O O Si Si Si Si O Si Si O O O O O O O O Si Si O O Si Si O O O O Si O O Si Si O O Si O O Si Si Si Si O Si O O O O O O Si Si O O O Si O O O O O Si O O O O O Si O O Hf O Hf Hf Hf Hf O O O O O O O O O O O Hf O O O O O O O O O O O O O O Hf Hf Hf O O O O O Hf Hf Hf O O O O O Hf Hf Hf Hf Hf Hf O Hf O Hf Hf O O O O O Hf Hf O O Hf O O O Ba O Ba Ta O Ta Ba O Ba O O Ba O O O O Ba O O", "tags": "0110100111100100111001010110001111000011111110111000011100000000001110012211112111212112212221211212122112122121212112121221222211221111212221121111111111111111111", "positions_angstrom": [[1.5, 6.109, 8.802], [0.342, 1.504, 11.826], [1.536, 9.192, 14.131], [9.453, 1.032, 5.475], [9.658, 9.228, 15.509], [4.208, 8.184, 6.48], [9.647, 2.476, 6.27], [4.205, 7.786, 11.379], [0.579, 10.064, 15.22], [3.951, 9.399, 10.846], [8.407, 3.931, 9.446], [3.072, 6.487, 8.669], [7.533, 4.379, 8.171], [8.822, 4.428, 10.944], [8.498, 3.562, 5.856], [2.8, 2.696, 7.794], [2.037, 1.618, 9.953], [10.24, 5.806, 12.802], [0.242, 1.028, 14.722], [9.347, 2.106, 7.833], [7.524, 4.675, 6.585], [10.249, 5.12, 11.402], [7.769, 8.031, 7.914], [2.946, 2.332, 12.184], [6.704, 9.218, 7.944], [10.434, 6.078, 8.796], [3.019, 7.801, 12.531], [3.265, 4.152, 5.71], [8.193, 6.123, 6.2], [9.105, 8.671, 5.674], [1.581, 2.426, 11.321], [4.651, 0.905, 13.8], [9.275, 0.605, 9.96], [6.795, 2.019, 11.352], [9.963, 10.041, 5.986], [0.976, 9.902, 5.467], [5.645, 8.907, 6.759], [2.952, 1.328, 8.659], [6.095, 0.617, 10.941], [3.906, 3.346, 14.354], [2.864, 8.18, 14.16], [5.414, 10.116, 14.63], [9.403, 0.739, 11.622], [4.307, 2.385, 13.158], [9.831, 4.58, 8.674], [2.338, 2.895, 6.237], [8.16, 1.649, 12.186], [3.522, 6.848, 10.184], [5.64, 7.42, 11.831], [3.351, 7.867, 7.833], [0.69, 3.065, 6.105], [9.98, 10.101, 7.608], [4.397, 5.188, 6.348], [5.082, 10.255, 10.061], [5.926, 9.098, 9.327], [5.652, 2.793, 12.228], [5.934, 4.643, 6.145], [2.359, 10.478, 6.082], [3.961, 5.355, 7.916], [3.424, 9.337, 5.66], [2.252, 0.192, 7.714], [2.692, 1.472, 5.487], [4.458, 0.77, 8.922], [8.807, 7.499, 6.807], [10.143, 7.243, 7.67], [4.354, 6.725, 5.733], [10.193, 6.477, 10.364], [0.961, 3.964, 11.181], [7.364, 2.743, 9.975], [9.003, 0.622, 8.39], [7.481, 0.161, 7.96], [4.198, 9.009, 14.592], [4.622, 4.94, 23.611], [5.772, 3.189, 24.036], [8.842, 8.514, 19.908], [6.242, 3.084, 18.659], [1.089, 6.674, 18.742], [0.996, 10.222, 18.673], [11.021, 3.199, 24.04], [2.238, 10.254, 20.349], [5.056, 8.478, 18.26], [2.24, 3.228, 20.413], [3.329, 3.197, 23.986], [8.586, 6.594, 15.356], [6.092, 4.94, 22.222], [7.506, 1.326, 18.273], [10.08, 6.759, 20.134], [6.091, 8.442, 22.219], [11.018, 10.198, 24.034], [6.129, 10.253, 18.431], [8.576, 10.196, 23.985], [8.618, 8.446, 22.028], [6.092, 1.444, 22.217], [7.409, 3.086, 20.376], [3.327, 10.194, 23.982], [9.994, 10.207, 20.14], [4.937, 1.509, 18.257], [3.371, 1.449, 22.027], [10.188, 8.56, 18.322], [3.369, 8.448, 22.022], [10.553, 4.86, 18.498], [5.769, 10.193, 24.032], [5.766, 6.691, 24.034], [8.92, 3.931, 15.485], [6.274, 6.903, 18.552], [1.957, 10.199, 22.509], [3.647, 1.469, 19.945], [8.62, 4.945, 22.03], [11.017, 6.695, 24.036], [2.231, 8.427, 18.537], [8.575, 6.699, 23.985], [8.07, 4.043, 18.247], [7.21, 3.193, 22.51], [8.802, 1.428, 19.88], [1.96, 3.199, 22.511], [4.78, 10.242, 20.02], [7.498, 6.729, 20.276], [8.621, 1.448, 22.029], [7.428, 10.145, 20.267], [8.579, 3.196, 23.987], [3.785, 5.012, 19.941], [4.619, 8.442, 23.608], [9.87, 8.446, 23.613], [8.957, 5.022, 19.863], [7.206, 6.692, 22.51], [9.873, 4.945, 23.614], [3.325, 6.698, 23.978], [4.625, 1.442, 23.61], [2.299, 6.63, 20.392], [0.904, 3.127, 18.956], [7.208, 10.194, 22.51], [0.841, 8.448, 22.223], [5.419, 4.992, 18.584], [9.955, 3.179, 20.303], [2.259, 1.534, 18.449], [4.806, 6.801, 20.106], [9.873, 1.448, 23.614], [3.67, 8.483, 19.915], [0.843, 1.451, 22.223], [3.37, 4.942, 22.025], [1.955, 6.696, 22.507], [5.636, 0.032, 16.191], [4.742, 3.177, 20.134], [0.841, 4.947, 22.221], [0.667, 5.013, 14.919], [6.804, 9.824, 13.972], [4.199, 5.239, 16.087], [9.279, 7.716, 16.7], [2.574, 5.018, 18.292], [7.753, 4.906, 16.537], [8.252, 1.371, 15.524], [8.454, 6.331, 17.934], [3.314, 1.351, 16.154], [6.37, 3.57, 16.489], [7.67, 8.681, 18.07], [1.07, 8.857, 11.235], [1.383, 10.122, 16.625], [2.634, 6.822, 14.915], [9.467, 9.754, 12.154], [0.41, 6.849, 16.7], [7.848, 7.785, 13.054], [6.327, 6.332, 16.553], [10.262, 1.504, 18.371]]}, "run_times": ["melt and quench of 2 cells with the learned potential PET-MAD, 64 runs (163 atoms): 2,052 to 5,131 s each on 4 vCPUs (AMD EPYC, Intel Xeon).", "r²SCAN relaxation, 128 runs (163 atoms): 124 to 1,197 s each on 16 vCPUs (AMD EPYC, Intel Xeon).", "HSE06 single point, 4 runs (163 atoms): 412 to 1,347 s each on 16 vCPUs (AMD EPYC, Intel Xeon)."]}